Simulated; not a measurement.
{"formula": "MgSnGeCl6", "space_group": "P4_2nm", "property": "relaxed structure and formation energy", "method": {"name": "r²SCAN+rVV10", "program": "dft"}, "notes": ["A learned potential took the relaxation's first steps, and DFT finished it. No distortion of lower symmetry was looked for, except any that an order of spins or orbitals brings, so the crystal may be unstable against one.", "The values with spin–orbit coupling rest on a further run, with no atom moved. All the others leave it out.", "The hull is built from a list of measured and predicted phases of these elements, in the same method. Most of those were relaxed by a learned potential and then loosely by DFT, which in a few left the potential's cell as it was.", "A label such as Cl1 counts that element's sites, in the structure's order.", "The formation energy is relative to hcp Mg, grey Sn, diamond Ge and Cl₂ molecules.", "Our list of phases has no other structure of this formula, so none was compared.", "The gap of a halide in r²SCAN+rVV10 is typically 25 to 35% too narrow, by our tests."], "values": {"formation_energy_eV_per_atom": -1.387, "energy_above_hull_meV_per_atom": 83, "cohesive_energy_eV_per_atom": 3.3, "band_gap_eV": 2.92, "gap_is_direct": false, "least_direct_gap_eV": 3.13, "density_g_per_cm3": 3.02, "volume_Å3_per_atom": 26.14, "magnetic_order": "none", "formation_energy_with_spin_orbit_eV_per_atom": -1.383, "band_gap_with_spin_orbit_eV": 2.87, "least_direct_gap_with_spin_orbit_eV": 3.07, "dimensions_of_bonding": 3, "is_polar": true, "nearest_neighbours_Å": {"Mg–Cl": 2.49, "Ge–Cl": 2.58, "Sn–Cl": 2.79}, "neighbours": {"Mg": "6 Cl (2 at 2.49 and 4 at 2.53 Å) [MgCl₆ octahedron, angles 80 to 95°]", "Sn": "6 Cl (2 at 2.79, 2 at 2.82 and 2 at 2.84 Å) [SnCl₆ octahedron, angles 79 to 97°]", "Ge": "6 Cl (2 at 2.58, 2 at 2.69 and 2 at 2.75 Å) [GeCl₆ octahedron, angles 79 to 95°]", "Cl1": "1 Mg at 2.53 Å, 1 Ge at 2.58 Å and 1 Sn at 2.82 Å", "Cl2": "1 Mg at 2.53 Å, 1 Ge at 2.69 Å and 1 Sn at 2.79 Å", "Cl3": "1 Mg at 2.49 Å, 1 Ge at 2.75 Å and 1 Sn at 2.84 Å"}, "shortest_distances_of_other_pairs_Å": {"Mg–Ge": 3.93, "Mg–Sn": 3.95, "Sn–Ge": 3.97}, "lowest_mixture_of_other_formulas": [{"formula": "MgCl2", "space_group": "R-3m", "share_of_atoms": 0.333, "formation_energy_eV_per_atom": -2.229, "structure_is_from": "the Materials Project"}, {"formula": "SnCl2", "space_group": "Pnma", "share_of_atoms": 0.333, "formation_energy_eV_per_atom": -1.218, "structure_is_from": "the Materials Project"}, {"formula": "GeCl4", "space_group": "P2_1/c", "share_of_atoms": 0.278, "formation_energy_eV_per_atom": -1.155, "structure_is_from": "the Materials Project"}, {"formula": "Ge", "share_of_atoms": 0.056}], "energy_above_that_mixture_meV_per_atom": 83}, "structure": {"cell": {"a": 6.301, "c": 11.849}, "sites": [["Mg", "2a", 0, 0, 0], ["Sn", "2a", 0, 0, 0.3335], ["Ge", "2a", 0, 0, 0.6683], ["Cl", "4c", 0.1832, 0.1832, 0.8366], ["Cl", "4c", 0.1992, 0.1992, 0.1517], ["Cl", "4c", 0.2207, 0.2207, 0.5059]], "relaxed_in": "r²SCAN+rVV10", "before_relaxation": {"source": "a calculated one from the Alexandria database", "space_group": "P4_2nm", "cell": {"a": 6.386, "c": 12.042}, "sites": [["Mg", "2a", 0, 0, 0], ["Sn", "2a", 0, 0, 0.3334], ["Ge", "2a", 0, 0, 0.6677], ["Cl", "4c", 0.1821, 0.1821, 0.8384], ["Cl", "4c", 0.1976, 0.1976, 0.1509], ["Cl", "4c", 0.2169, 0.2169, 0.5069]]}}, "notes_on_the_results": {"notes": ["Through its 6 Cl, Mg shares edges with 1 Sn and 1 Ge, and corners with 4 Sn and 4 Ge. Through its 6 Cl, Sn shares edges with 1 Mg and 1 Ge, and corners with 4 Mg and 4 Ge. Through its 6 Cl, Ge shares edges with 1 Mg and 1 Sn, and corners with 4 Mg and 4 Sn.", "No moments survive from a start with parallel spins.", "The band gap is indirect, from Γ to a point near k = (0.25, 0.25, 0). The least direct gap lies at a point near k = (0.2, 0.2, 0). Here k is in the reciprocal axes of the conventional cell."], "on_the_method": {"known_error": "On compounds with a large volume per atom in our tests, it missed measured formation enthalpies by 0.06 eV per atom and volumes by 1.7% on average. Its competing phases and elements may have used any of our builds. Put on one zero, their energies agreed within 0.13 meV per atom in nine of ten, but about one magnetic run in fifty ended in another state."}}, "run_times": {"relaxation_and_ground_state": ["The learned potential PET-MAD, first guess at the structure, which DFT may not use (18 atoms): 12 s on 4 vCPUs (AMD EPYC).", "r²SCAN+rVV10 single point, 3 runs (18 atoms): from 15 s (16 k-points) to 39 s (18 k-points, spin-polarised) on 4 vCPUs (Intel Xeon), summing to 92 s.", "r²SCAN+rVV10 relaxation (18 atoms, 18 k-points, 6 steps): 44 s on 4 vCPUs (Intel Xeon).", "r²SCAN+rVV10 single point with band energies, 2 runs (18 atoms, 18 k-points): 5 s (bands at 25 k-points) and 18 s (bands at 35 k-points) on 16 vCPUs.", "r²SCAN+rVV10 single point with band energies, 2 runs (18 atoms, 18 k-points, bands at 13 k-points): 31 to 46 s each on 4 vCPUs (Intel Xeon).", "r²SCAN+rVV10+SOC single point with band energies (18 atoms, 16 k-points, bands at 13 k-points): 62 s on 16 vCPUs (Intel Xeon).", "Together these used 38 vCPU-minutes."]}}